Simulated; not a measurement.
{"formula": "SrRh2Al5", "space_group": "Immm", "property": "orbital make-up of the electronic states", "method": {"name": "r²SCAN, with Löwdin's projections of the states", "program": "our DFT code", "known_error": "In our tests on 61 crystals, our DFT code and VASP agreed within 0.05 eV on a centre and 1 point on a share nine times in ten, but another choice of orbitals often changes a share by 10 to 60% of itself, and typically moves a centre by 0.1 eV, or by 0.3 for an early metal's d and 0.7 for a metal's p."}, "notes": ["Our DFT code projects the states on free atoms' orbitals, made orthogonal by Löwdin's method, and our own script averages over energy, so counts and shares are approximate.", "A shell's centre is the mean energy of the middle 80% of its filled states, over all its element's atoms, and its marks are the means around their 10% and 90% points. Its count includes its share of the bonds, so a formally empty shell has one too.", "Energies are from the Fermi level, and states are counted down to −12 eV, or −17 for Al 3p. A shell may have gaps between its marks, so its centre is a mean and needn't be a level. Weight in a distant band can pull a mark far out, and the centre too.", "Densities of states are of both spins, and are converged to about 5%, except beside narrow peaks and in dips. Those at the Fermi level are averaged over about 0.1 eV, so beside a steep edge they take in its tail.", "The rest of the states lies in shells that aren't named, such as most elements' outer s, or in no orbital, as between the atoms. Most metals' empty p shells aren't projected on, so their neighbours' counts and shares take in part of that weight.", "The empty d shell of Sr is projected on for the shares, and not for the counts.", "The d shell of Sr is wide enough to take in part of the neighbours' states, so its weight at the Fermi level can be too high."], "structure": {"cell": {"a": 4.053, "b": 7.301, "c": 10.083}, "sites": [["Sr", "2a", 0, 0, 0], ["Rh", "4j", 0.5, 0, 0.266], ["Al", "2d", 0.5, 0, 0.5], ["Al", "8l", 0, 0.1889, 0.339]], "relaxed_in": "r²SCAN", "starting_structure": "a calculated one from the Alexandria database"}, "values": {"filled_shells": {"Rh 4d": {"electrons_per_atom": 8.6, "centre_eV": -3.02, "lower_mark_eV": -4.7, "upper_mark_eV": -1.3}, "Al 3p": {"electrons_per_atom": 2.1, "centre_eV": -3.19, "lower_mark_eV": -6.9, "upper_mark_eV": -0.5}}, "states_at_the_fermi_level_per_eV_per_atom": 0.43, "mean_states_per_eV_per_atom_in_ranges_from_the_fermi_level": {"−1.5 to 0 eV": 0.51, "−0.3 to 0 eV": 0.45, "0 to 0.3 eV": 0.42, "0 to 1.5 eV": 0.31}, "shares_at_the_fermi_level_percent": {"Al 3p": 52, "Rh 4d": 24, "Sr 4d": 12, "the rest": 12}, "states_at_the_fermi_level_per_eV_per_atom_of_its_element": {"Sr 4d": 0.39, "Rh 4d": 0.41, "Al 3p": 0.36}}, "ground_state": {"method": "r²SCAN", "program": "our DFT code", "energy_above_hull_meV_per_atom": 42, "magnetic_order": "none"}, "notes_on_the_results": {"notes": ["Within 1.5 eV of the Fermi level the density of states, per eV and atom and averaged over about 0.1 eV, is highest (0.61) at −0.90 eV. Within 1.5 eV of the Fermi level it is lowest (0.24) at +0.90 eV."]}, "run_times": {"this_property": ["Our DFT code, r²SCAN single point with density of states, 2 runs (8 atoms, 10×10×10 k-mesh, 19×19×19 k-mesh for the density of states): 35 to 42 s each on 16 vCPUs (AMD EPYC).", "Of these, the runs added for the analysis of the shells (methods run: r²SCAN) used 9.3 vCPU-minutes.", "Of these, the runs added for the analysis of the Fermi level (methods run: r²SCAN) used 11 vCPU-minutes.", "A calculation may also rest on runs that weren't added for it."]}}